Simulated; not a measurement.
{"formula": "Al2Se3", "space_group": "Cc", "property": "point defect", "of": {"defect": "interstitial Se"}, "method": {"name": "r²SCAN supercell at one k-point, searched from several starting structures in PBEsol, corrected for its size, and set against HSE06's band edges", "program": "VASP 6.6.1, with our DFT code for the band edges and the permittivity, and pydefect 0.10.1 for the correction"}, "notes": ["Charges from 0 to −2 were calculated, in a supercell of 50 atoms whose images lie 10.2 Å apart. There, at one mean-value k-point, away from Γ, VASP relaxed eleven defect structures with PBEsol, and then, with r²SCAN, the best at each charge that the defect held. A relaxation stops, often at its first step in the second functional, once it is predicted to gain under 4 meV more in the first or 8 meV in the second, and that gain is counted. One that runs out of steps may have up to 50 meV left. The size correction (after Kumagai and Oba) uses a static permittivity of 7.2 to 10.3 by axis.", "Only its likeliest places were calculated, so a lower one may have been missed. Only the nearest neighbours are listed, so longer bonds may be left out. HSE06 often makes so wide a gap too narrow, by a few tenths of an eV or, in the widest, by over 2 eV, so levels may lie further from one edge or both than is given, and one just inside the true gap may be missed. The edges' error also passes into the formation energies of charged states, and of those with a shallow or localised carrier.", "The remaining notes are on the crystal's structure and ground state.", "The gap in r²SCAN is typically 20 to 30% too narrow, by our tests."], "structure": {"cell": {"a": 11.824, "b": 6.78, "c": 7.392, "beta": 121.09}, "sites": [["Al", "4a", 0, 0.0657, 0], ["Al", "4a", 0.1589, 0.4035, 0.4879], ["Se", "4a", 0.0292, 0.4139, 0.1035], ["Se", "4a", 0.2021, 0.0889, 0.6288], ["Se", "4a", 0.3628, 0.4112, 0.1152]], "relaxed_in": "r²SCAN", "starting_structure": "a measured one from the Crystallography Open Database"}, "values": {"host_band_gap_eV": 2.89, "stable_charges": [0, -2], "further_charges_may_be_stable": true, "transition_levels": [{"charges": "0/-2", "above_valence_band_eV": 1.74, "below_conduction_band_eV": 1.15}], "formation_energy_with_fermi_level_at_valence_band_top_eV": {"0": 1.3, "-2": 4.79}, "formation_energy_with_fermi_level_in_mid_gap_eV": 1.3, "growth_for_these_energies": {"favours_the_defect": "most", "chemical_potentials_from_elements_at_0_K_eV": {"Se": 0.0}, "in_equilibrium_with": ["elemental Se"]}, "opposite_growth": {"chemical_potentials_from_elements_at_0_K_eV": {"Se": -1.55}, "in_equilibrium_with": ["solid Al₇Se₁₀ (structure by analogy)"], "adds_to_formation_energy_eV": 1.55}}, "ground_state": {"method": "r²SCAN", "program": "our DFT code", "energy_above_hull_meV_per_atom": 0, "magnetic_order": "none"}, "notes_on_the_results": {"notes": ["Aligned by the mean electrostatic potential, HSE06's valence-band top lies 0.35 eV below r²SCAN's, and its conduction-band bottom 0.03 eV above r²SCAN's, whose gap is 2.51 eV with the supercell's settings. Unless it is said below, a deep level stays put while those edges move, so its depth changes by that edge's shift.", "The level (0/−2) takes more than one electron at once (negative U), and there the charge −1 lies 0.17 eV higher with its hole self-trapped (and its self-interaction taken out).", "At a charge of −2, it has 3 Al at 2.41 to 2.57 Å, and one Se atom has moved 1.6 Å away from it. At a charge of 0, it has 3 Al at 2.57 to 2.90 Å and 2 Se at 2.60 to 2.62 Å, and one Se atom has moved 0.9 Å away from it.", "The following capture's numbers are only for information, and aren't settled, since one of its two states is never stable. At a charge of −1 the defect can capture an electron from the conduction-band bottom, which frees 1.32 eV. The atoms then move, by 5.7 amu^½ Å in mass-weighted distance, and give 0.82 eV to phonons, so the emission peaks at 0.50 eV. By the forces that set off that motion, the phonons' mean energy is 26 meV, and so the Huang–Rhys factor is 32. That makes the band 0.34 eV wide at half its height in the cold, and 0.50 eV at 300 K. The two states' parabolas cross 0.08 eV up, which is the classical barrier to capture without light. Any error in HSE06's gap passes into these energies. This capture is at the level (−1/−2), 1.58 eV above the valence-band top and 1.32 eV below the conduction-band bottom. That isn't among the levels above, since the state at a charge of −1 misses being stable by 0.17 eV where it comes nearest. In that state the hole traps itself. It is shared by two Se, which close from 3.14 to 2.89 Å and hold 33% of its orbital each.", "No run was made at a positive charge, since the search stops where PBEsol shows no level of the defect's own for more holes, so such a state isn't ruled out.", "With the Fermi level at the valence-band top, the formation energy is 3.21 eV at a charge of −1. By these runs that charge is never stable.", "With the Fermi level less than 0.50 eV below the conduction-band bottom its energy is below zero, so it would form until it had pushed the Fermi level back."], "on_the_method": {"known_error": "This sort of defect wasn't checked systematically, but donors' levels deeper than 0.1 eV were 0.4 eV from measured ones on average, and anion vacancies' 0.6 eV; formation energies were 0.5 eV off for Schottky and Frenkel pairs, nearly all in halides, and a like calculation of neutral oxygen vacancies was 0.8 eV off."}}, "run_times": {"this_property": ["Our DFT code, r²SCAN single point (10 atoms, 36 k-points): 8 s on 4 vCPUs (AMD EPYC).", "Our DFT code, HSE06 single point with band energies (10 atoms, 36 k-points, bands at 5 k-points): 94 s on 16 vCPUs (AMD EPYC).", "Our DFT code, r²SCAN single point with band energies (10 atoms, 75 k-points, bands at 4 k-points): 13 s on 4 vCPUs (AMD EPYC).", "Our DFT code, r²SCAN DFPT Γ-point phonons, permittivity and Born charges with their ground state (10 atoms, 60 k-points, further k-points of its own for the field's response): 46 s on 16 vCPUs (AMD EPYC).", "pydefect, finite-size charge corrections, 16 runs: 2 to 5 s each on 4 vCPUs (AMD EPYC), summing to 46 s.", "Its runs, timed or not, include those on the perfect crystal, and any on an element, but not those behind its hull of competing phases."]}}